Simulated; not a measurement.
{"formula": "ScHf3N4", "space_group": "Pm-3m", "property": "optical response and colour of a metal", "method": {"name": "r²SCAN", "program": "dft", "known_error": "In our tests on 21 metals, its reflectance near 633 nm missed the measured one by 4 percentage points in the median, but by 19 to 28 in copper, TiN and AuAl₂, and in an earlier test by 38 in VN."}, "notes": ["The spectrum is that of independent particles, without local fields or spin–orbit coupling. The free electrons' damping isn't calculated, but taken as 0.1 eV. The transitions between bands are smeared by 0.1 eV, and their lifetimes, which would smooth peaks and dips, are left out.", "A reflectance is a flat surface's at normal incidence, and the colour is that of its mirror reflection in daylight. They and ε are means over polarisations. The film is free-standing and has that mean ε, and the sunlight is AM1.5G. The sphere is far smaller than the wavelength, and a value for a range is a mean over photon energy.", "The lowest plasmon is taken as the first energy at which ε₁ rises through zero with an ε₂ under 2, or under 5 if that zero is sharp. The strongest peak of energy loss can lie far higher."], "values": {"unscreened_plasma_energy_of_free_electrons_eV": 8.09, "lowest_plasmon_eV": 2.99, "interband_onset_eV": null, "width_of_clear_window_above_plasmon_eV": 0.15, "reflectance_percent": {"450 nm": 78, "550 nm": 93, "633 nm": 95, "650 nm": 95}, "permittivity_at_633_nm": {"ε1": -12, "ε2": 1.2}, "interband_ε2": {"0.5 eV": 9.2, "0.75 eV": 5.9, "1 eV": 1.7, "1.25 eV": 0.77, "1.5 eV": 0.49, "2 eV": 0.32, "3 eV": 0.5, "5 eV": 3.2}, "plasmonic_quality_−ε1/ε2_at_633_nm": 9.8, "colour_CIELAB": {"L*": 97, "a*": -5, "b*": 13, "C*": 14}, "sunlight_absorbed_by_an_opaque_piece_percent": 12, "daylight_through_a_10_nm_film_percent": 75, "absorption_of_a_small_sphere_in_water_um2_per_um3": {"400 to 700 nm": 66, "700 to 1350 nm": 0.72}, "mean_interband_ε2_from_800_to_2500_nm": 3.8}, "structure": {"cell": {"a": 4.513}, "sites": [["Sc", "1a", 0, 0, 0], ["Hf", "3c", 0, 0.5, 0.5], ["N", "1b", 0.5, 0.5, 0.5], ["N", "3d", 0.5, 0, 0]], "relaxed_in": "r²SCAN", "starting_structure": "a calculated one from the Alexandria database"}, "ground_state": {"method": "r²SCAN", "program": "dft", "energy_above_hull_meV_per_atom": 7, "magnetic_order": "none"}, "notes_on_the_results": {"notes": ["With the transitions between bands, the lowest plasmon lies at 2.99 eV, where the mean ε₁ rises through zero and ε₂, with the free electrons' part, is 0.70.", "The mean ε₂ of the transitions between bands is already over 1 at 0.3 eV, the lowest energy that is looked at, so no onset is given. But it falls under 1 higher up. Counting only energies below 5 eV, it stays there longest from 1.17 eV, and that stretch ends at 3.14 eV. It stays under 1 from the plasmon up to 3.14 eV, which is a clear window of 0.15 eV.", "Between 0.5 and 5 eV, a small sphere of it in water absorbs with its most prominent peak at 2.58 eV, where its cross-section for each volume is 484 μm² per μm³ and ε is −3.5 + 0.57i. The sphere's plasmon needs ε₁ near −3.5 and a small ε₂."]}, "run_times": {"this_property": ["r²SCAN single point with independent-particle optics (8 atoms, 686 k-points, 51 empty bands): 15 min on 4 vCPUs (Intel Xeon)."]}}